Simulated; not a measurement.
{"conductor": "Re (hcp)", "space_group": "P6_3/mmc (194)", "shape": "a free-standing wire along [2-1-10]", "atoms_in_the_bare_cut's_repeat": "Re3", "nominal_diameter_nm_at_r²SCAN's_lattice": 0.45, "series": ["The wires of Re (hcp) along [2-1-10]"], "about": "The ballistic conductance counts the channels that are open along the current, with the atoms at rest. It's the most that this perfect periodic structure could pass, with ideal contacts, and isn't a resistivity: a real line conducts far less once it's longer than a mean free path, and roughness can scatter its surface's states most.", "method": "Plane-wave PAW DFT in VASP, in r²SCAN, PBEsol, RPBE and PBEsol+SOC, at 450 eV, with the datasets Re, about 11 Å of vacuum and no dipole correction. The structure is r²SCAN's, and in PBEsol and RPBE it's scaled evenly to that method's own bulk volume, without being relaxed again. PBEsol+SOC adds spin–orbit coupling to PBEsol's converged potential, without further self-consistency. The self-consistent run, which gives the work function, has a Gaussian smearing of 0.06 eV, and k-points that span 60 Å or more. In its fixed potential we took the bands and their slopes at 86 k-points in r²SCAN, on a mesh that is 4 times as fine near the Fermi level. Our own script then continued each level linearly across its cell of that mesh, found the chemical potential at 300 K, and averaged the number of open channels over the electrons' energies. The bulk's values are calculated likewise, along the same direction. The nominal diameter and cross-section are those of a cylinder that holds the conductor's atoms at the bulk's mean volume for an atom. The excess energy is at 0 K, over as much of the bulk crystal as its atoms make. 1 fΩ m² is 10⁻¹⁵ Ω m², and one quantum is 77.5 µS.", "structure_found_by": "Of the round cuts of about this diameter through the crystal, we took the one that breaks the fewest bonds for its girth, by a count of bonds and not by DFT. It keeps r²SCAN's bulk lattice along its axis, in the shortest repeat. PBEsol relaxed all its atoms, both as cut and from a shaken start with no symmetry. The shaken one ended no lower, to within 4 meV, so r²SCAN then relaxed the other. Longer repeats and other packings weren't searched, so it needn't be the lowest form, and a real wire might reconstruct or break up. r²SCAN's relaxation has 0.1 eV of smearing, and k-points that span 80 Å or more. With those it also tried a start with parallel moments and one with mixed signs. The cell is 0.011 eV lower with moments, so it was relaxed again with them. r²SCAN's final run at that structure had a largest moment of 0.11 μB and a conductance along [2-1-10] of 1.69 per fΩ m². It started from the relaxation's moments on the atoms, which needn't restart the relaxation's state. Another start ended 3 meV lower, with a largest moment of 0.27 μB and a conductance along [2-1-10] of 1.47 per fΩ m². On k-points that span 150 Å, a new start gained 1.1 meV at best. We then relaxed it once more, from that other start, with those k-points and the final run's smearing, and with each stage taking the last one's density. It then lay 3 meV below the first of those two states. The results are all at this last structure, where the other methods start from its moments, and take a start from larger ones only if it ends over 3 meV lower. Another magnetic order may be lower still.", "tests": "Our sums gave free electrons' exact conductance within 1% in one, two and three dimensions, but they can miscount at a node or a small gap, usually upwards, unless the mesh there is very fine. Several metals' bulk conductances are within about 1% of those that a second code, our DFT code, gave by another method, and CoSi's and CuAl2's within 3%. A finer mesh moved most tested bulks' by at most about 1%. In six wires, of Cu, Ru, Mo, NiAl, CoSi and NbAs, a cutoff of 600 eV, 5 Å more vacuum or denser k-points in the self-consistent run moved r²SCAN's conductance by at most 1.3%, its excess energy by 0.2% and its work function by 0.09 eV (2%). Two other settings matter more. ", "lab_check": "The conductance hasn't been checked against measurements. The work functions missed our check, on 24 clean faces of ten elements, in films of 1.5 nm or more, against Derry, Kern and Worth's recommended values (as arXiv:1902.07811 quotes them). On average r²SCAN's were 0.28 eV (5.9%) off, PBEsol's 0.20 eV (4.2%) and RPBE's 0.41 eV (8.7%), mostly too low, where our mark was 5%. Their changes between faces were 38 to 43% off, against a mark of 35%, though about 89% had the right sign.", "doubts": ["Some of these results are doubtful; see the notes after them."], "results": {"r²SCAN": {"ballistic_conductance_along": {"[2-1-10]": {"in_quanta_of_2e2_over_h": 3.01, "per_area_of_the_cross_section_per_fOhm_m2": 1.46, "the_bulk's_per_fOhm_m2": 1.11, "over_the_bulk's": 1.31, "quanta_with_the_chemical_potential_shifted_by_eV": {"-0.2": 3.23, "-0.1": 3.01, "+0.1": 3.12, "+0.2": 3.28}, "percent_in_the_up_spin": 50, "conductivity_over_the_bulk's_if_all_states_had_one_lifetime": 1.08}}, "density_of_states_at_the_chemical_potential_per_eV_and_atom_of_the_conductor": 0.944, "the_bulk's_density_of_states": 0.708, "work_function_eV": 4.51, "excess_energy_eV_per_atom": 3.111, "excess_energy_per_nominal_surface_J_m2": 3.83, "moments_in_the_atoms'_spheres_muB": {"least": 0.04, "most": 0.28, "sum": 0.36}}, "PBEsol": {"lengths_scaled_by": 0.9967, "ballistic_conductance_along": {"[2-1-10]": {"in_quanta_of_2e2_over_h": 4.01, "per_area_of_the_cross_section_per_fOhm_m2": 1.96, "the_bulk's_per_fOhm_m2": 1.16, "over_the_bulk's": 1.69, "quanta_with_the_chemical_potential_shifted_by_eV": {"-0.2": 4.11, "-0.1": 4.11, "+0.1": 4.0, "+0.2": 3.95}, "conductivity_over_the_bulk's_if_all_states_had_one_lifetime": 1.47}}, "density_of_states_at_the_chemical_potential_per_eV_and_atom_of_the_conductor": 1.17, "the_bulk's_density_of_states": 0.742, "work_function_eV": 4.6, "excess_energy_eV_per_atom": 3.254, "excess_energy_per_nominal_surface_J_m2": 4.03, "moments_in_the_atoms'_spheres_muB": "none"}, "RPBE": {"lengths_scaled_by": 1.0086, "ballistic_conductance_along": {"[2-1-10]": {"in_quanta_of_2e2_over_h": 4.02, "per_area_of_the_cross_section_per_fOhm_m2": 1.91, "the_bulk's_per_fOhm_m2": 1.1, "over_the_bulk's": 1.74, "quanta_with_the_chemical_potential_shifted_by_eV": {"-0.2": 3.9, "-0.1": 4.14, "+0.1": 3.99, "+0.2": 3.68}, "conductivity_over_the_bulk's_if_all_states_had_one_lifetime": 1.46}}, "density_of_states_at_the_chemical_potential_per_eV_and_atom_of_the_conductor": 1.4, "the_bulk's_density_of_states": 0.775, "work_function_eV": 4.41, "excess_energy_eV_per_atom": 2.765, "excess_energy_per_nominal_surface_J_m2": 3.34, "moments_in_the_atoms'_spheres_muB": "none"}, "PBEsol+SOC": {"lengths_scaled_by": 0.9967, "ballistic_conductance_along": {"[2-1-10]": {"in_quanta_of_2e2_over_h": 3.98, "per_area_of_the_cross_section_per_fOhm_m2": 1.94, "the_bulk's_per_fOhm_m2": 0.973, "over_the_bulk's": 2.0, "quanta_with_the_chemical_potential_shifted_by_eV": {"-0.2": 3.7, "-0.1": 4.22, "+0.1": 3.46, "+0.2": 2.92}, "conductivity_over_the_bulk's_if_all_states_had_one_lifetime": 1.57}}, "density_of_states_at_the_chemical_potential_per_eV_and_atom_of_the_conductor": 1.69, "the_bulk's_density_of_states": 0.667}}, "agreement_on_the_conductance_per_area": {"[2-1-10]": {"range_across_methods_as_percent_of_their_mean": 27, "it_is": "above the bulk's in every method"}}, "inside_the_wire": {"about": "In r²SCAN. The shares of the conductance along [2-1-10] weigh each state by its projections on the atoms' spheres, which favour d orbitals.", "a_bond_joins_atoms_of_the_ideal_cut_within_A": 3.29, "percent_of_the_bulk's_bonds_lost": 56, "mean_change_in_a_bond's_length_percent": -6.5, "widest_distance_across_between_nuclei_A": 2.4, "percent_of_atoms_that_lost_a_bond": 100, "percent_of_the_conductance_on_those": 100}, "structure_in_r²SCAN": {"repeat_A": [[2.7583, 0.0, 0.0]], "currents'_directions": {"[2-1-10]": [1.0, 0.0, 0.0]}, "atoms_A": [["Re", 1.379, 4.646, 6.701], ["Re", 1.379, 3.276, 4.77], ["Re", 0.0, 2.578, 6.716]], "their_moments_muB": [0.04, 0.04, 0.28]}, "notes_on_the_results": {"doubts": ["It has moments in r²SCAN, unlike the bulk in these runs. r²SCAN tends to overestimate a metal's moments, so they may be too large or spurious.", "The methods differ by over half on the largest moment, which is part of their spread.", "In r²SCAN two starts ended in different states of the spins, and this is the lowest that we found."]}, "run_times": ["r²SCAN relaxation of a bulk crystal, in VASP, 2 runs (2 atoms): 23 to 32 s each on 16 vCPUs (AMD EPYC).", "r²SCAN bands of a bulk crystal, in VASP (2 atoms): 216 s on 16 vCPUs (AMD EPYC).", "PBEsol relaxation of a bulk crystal, in VASP, 2 runs (2 atoms): 10 to 29 s each on 16 vCPUs (AMD EPYC).", "PBEsol bands of a bulk crystal, in VASP (2 atoms): 91 s on 16 vCPUs (Intel Xeon).", "RPBE relaxation of a bulk crystal, in VASP, 2 runs (2 atoms): 10 to 31 s each on 16 vCPUs (AMD EPYC, Intel Xeon).", "RPBE bands of a bulk crystal, in VASP (2 atoms): 67 s on 16 vCPUs (AMD EPYC).", "PBEsol bands with spin–orbit coupling of a bulk crystal, in VASP (2 atoms): 320 s on 16 vCPUs (Intel Xeon).", "PBEsol relaxation of a wire, in VASP, 2 runs (3 atoms): 36 to 40 s each on 16 vCPUs (Intel Xeon).", "r²SCAN relaxation of a wire, in VASP, 2 runs (3 atoms): 109 to 116 s each on 16 vCPUs (AMD EPYC).", "r²SCAN single point of a wire, in VASP, 8 runs (3 atoms): 81 to 459 s each on 16 vCPUs (AMD EPYC, Intel Xeon).", "r²SCAN bands of a wire, in VASP, 2 runs (3 atoms): 313 to 550 s each on 16 vCPUs (AMD EPYC).", "r²SCAN single point of a bulk crystal, in VASP (2 atoms): 64 s on 16 vCPUs (AMD EPYC).", "PBEsol bands of a wire, in VASP, 2 runs (3 atoms): 148 to 157 s each on 16 vCPUs (AMD EPYC).", "PBEsol single point of a wire, in VASP, 2 runs (3 atoms): 48 to 49 s each on 16 vCPUs (AMD EPYC, Intel Xeon).", "PBEsol single point of a bulk crystal, in VASP (2 atoms): 40 s on 16 vCPUs (Intel Xeon).", "RPBE bands of a wire, in VASP, 2 runs (3 atoms): 230 to 242 s each on 16 vCPUs (AMD EPYC, Intel Xeon).", "RPBE single point of a wire, in VASP, 2 runs (3 atoms): 150 to 194 s each on 16 vCPUs (AMD EPYC).", "RPBE single point of a bulk crystal, in VASP (2 atoms): 59 s on 16 vCPUs (AMD EPYC).", "PBEsol bands with spin–orbit coupling of a wire, in VASP, 2 runs (3 atoms): 260 to 384 s each on 16 vCPUs (AMD EPYC).", "r²SCAN relaxation and then bands of a wire, in VASP (3 atoms): 698 s on 16 vCPUs (AMD EPYC)."]}